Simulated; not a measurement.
{"formula": "KCaZnBr5", "space_group": "C2/c", "property": "electric field gradients and quadrupole couplings", "method": {"name": "r²SCAN+rVV10", "program": "dft", "known_error": "In our tests on 74 crystals, 83 quadrupole couplings of various elements lay typically 10% from the measured ones, and within 25% four times in five, though small ones can be far off."}, "notes": ["The gradients are for atoms at rest. Vzz is the tensor's principal value of largest size. A coupling is the size of eQVzz/h, for the isotope's tabulated quadrupole moment Q (Stone, IAEA, INDC(NDS)-0833, 2021). A site's number counts its element's sites in the structure's order.", "The remaining notes are on the crystal's structure and ground state.", "The gap of a halide in r²SCAN+rVV10 is typically 25 to 35% too narrow, by our tests."], "caution": "Some of these results are doubtful; see the notes after them.", "values": {"sites": {"K": {"Vzz_1e21_V_per_m2": 1.88, "asymmetry": 0.32, "isotope": "39K", "quadrupole_coupling_size_MHz": 2.75, "highest_NQR_line_MHz": 1.4}, "Ca": {"Vzz_1e21_V_per_m2": -2.59, "asymmetry": 0.19, "isotope": "43Ca", "quadrupole_coupling_size_MHz": 2.56, "highest_NQR_line_MHz": 0.546}, "Zn": {"Vzz_1e21_V_per_m2": -1.18, "asymmetry": 0.55, "isotope": "67Zn", "quadrupole_coupling_size_MHz": 3.48, "highest_NQR_line_MHz": 0.991}, "Br1": {"Vzz_1e21_V_per_m2": 6.43, "asymmetry": 0.95, "Vzz_axis": "along c", "isotope": "79Br", "quadrupole_coupling_size_MHz": 48.0, "highest_NQR_line_MHz": 27.4}, "Br2": {"Vzz_1e21_V_per_m2": 22.1, "asymmetry": 0.25, "Vzz_axis": "towards a neighbouring Zn", "isotope": "79Br", "quadrupole_coupling_size_MHz": 165, "highest_NQR_line_MHz": 83.4}, "Br3": {"Vzz_1e21_V_per_m2": 21.5, "asymmetry": 0.15, "Vzz_axis": "towards a neighbouring Zn", "isotope": "79Br", "quadrupole_coupling_size_MHz": 160, "highest_NQR_line_MHz": 80.5}}}, "structure": {"cell": {"a": 9.259, "b": 12.283, "c": 10.034, "beta": 113.21}, "sites": [["K", "4e", 0, 0.3539, 0.25], ["Ca", "4a", 0, 0, 0], ["Zn", "4e", 0, 0.6835, 0.25], ["Br", "4e", 0, 0.0947, 0.25], ["Br", "8f", 0.129, 0.2103, 0.6283], ["Br", "8f", 0.1765, 0.4304, 0.9439]], "relaxed_in": "r²SCAN+rVV10", "starting_structure": "a calculated one from the Alexandria database"}, "ground_state": {"method": "r²SCAN+rVV10", "program": "dft", "energy_above_hull_meV_per_atom": 26, "magnetic_order": "none"}, "notes_on_the_results": {"notes": ["By Löwdin's projections, Br1's p orbital along the axis of Vzz holds 1.80 electrons, and the two across it 1.88 each on average; Br2's p orbital along the axis of Vzz holds 1.77 electrons, and the two across it 1.92 each on average; Br3's p orbital along the axis of Vzz holds 1.77 electrons, and the two across it 1.92 each on average. These counts move charge from anions to cations, so they compare only between sites with like neighbours, and to about 0.03 electron. In our tests an imbalance of under 0.2 electron followed the gradient poorly.", "Where the asymmetry is near 1, Vzz's sign and axis say little."]}, "run_times": {"this_property": ["r²SCAN+rVV10 single point with electric field gradients (16 atoms, 84 k-points): 8 s on 16 vCPUs (AMD EPYC).", "r²SCAN+rVV10 single point (16 atoms, 84 k-points): 13 s on 16 vCPUs (AMD EPYC).", "Together these used 5.6 vCPU-minutes."]}}